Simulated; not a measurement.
{"formula": "Cs3Bi2Br9", "space_group": "P-3m1", "property": "surface energy and band edges", "of": {"face": "(1 0 -1 1)", "termination": "half a plane of Br, with CsBr at 0.95 Å beneath it as cut"}, "method": {"name": "r²SCAN+rVV10 on a slab, with HSE06 for the band edges that are marked so", "program": "dft", "known_error": "In our tests on ten faces, ionisation energies were on average 0.4 eV off in HSE06 and 0.8 in r²SCAN, and up to 1.1 and 1.7 too low (MgO), and seven faces' affinities 0.3 and 0.4 eV off on average, and up to 0.9 and 1.2; the surface energy is untested."}, "notes": ["The cut leaves half of one plane on each side, and a face that ends in a whole plane can have very different values.", "The cut breaks 12.7 Cs–Br (3.95 to 4.02 Å) and 2.1 Bi–Br (2.96 Å) bonds per nm², for the two new faces together.", "The slab is bare and stoichiometric. A learned potential (PET-OMat) chose its cut and starting positions, from which r²SCAN+rVV10 relaxed it, with its middle held. A reconstruction may have been missed.", "The remaining notes are on the crystal's structure and ground state.", "Without spin–orbit coupling, the gap in r²SCAN+rVV10 of a compound of Pb, Bi or Po can be far wider than the real one, as it is in PbTe and Bi₂Te₃.", "With spin–orbit coupling a gap in r²SCAN+rVV10 is usually too narrow, so it needn't be nearer the real one than the gap without."], "structure": {"cell": {"a": 7.896, "c": 9.795}, "sites": [["Cs", "1a", 0, 0, 0], ["Cs", "2d", "1/3", "2/3", 0.3359], ["Bi", "2d", "1/3", "2/3", 0.8067], ["Br", "3e", 0.5, 0, 0], ["Br", "6i", 0.1638, 0.8362, 0.6591]], "relaxed_in": "r²SCAN+rVV10", "starting_structure": "a calculated one from the Materials Project", "slab": {"atoms": 42, "thickness_A": 16.8, "surface_cell": {"a": 7.9, "b": 12.58, "gamma": 108.3}}}, "values": {"surface_energy_J_per_m2": 0.19, "ionisation_energy_eV": 6.32, "electron_affinity_eV": 3.57, "ionisation_energy_hse06_eV": 6.56, "electron_affinity_hse06_eV": 3.44, "gap_at_face_eV": 2.76, "tensile_surface_stress_averaged_over_directions_N_per_m": 0.1, "outer_atoms_move_out_from_slab_middle_A": {"Br": -0.32}}, "ground_state": {"method": "r²SCAN+rVV10", "program": "dft", "energy_above_hull_meV_per_atom": 0, "magnetic_order": "none"}, "notes_on_the_results": {"notes": ["The values leave out spin–orbit coupling, which takes the crystal's gap from 2.76 to 1.91 eV, and can move both band edges.", "The remaining notes are on the crystal's structure and ground state.", "The crystal's relaxation began in space group C2/c with 28 atoms in the primitive cell, and ended within 0.03 Å of the higher symmetry of space group P-3m1."]}, "run_times": {"this_property": ["The learned potential PET-OMat, first guess at the structure, which DFT may not use (14 atoms): 7 s on 4 vCPUs (Intel Xeon).", "The learned potential PET-OMat, screening and relaxations of candidate slabs, 3 runs (at most 128 atoms): from 2.4 min (1 face) to 7.9 min (13 faces) on 16 vCPUs (AMD EPYC), summing to 13 min.", "r²SCAN+rVV10 relaxation in a fixed cell, 8 runs (cell with vacuum): from 15 s (42 atoms, 9 k-points, 2 steps) to 85 s (84 atoms, 3 k-points, 6 steps) on 16 vCPUs (AMD EPYC), summing to 5.0 min.", "r²SCAN+rVV10 single point, 7 runs: from 8 s (14 atoms, 3×3×3 k-mesh) to 31 s (28 atoms, 4 k-points, cell with vacuum) on 4 vCPUs (AMD EPYC), summing to 2.2 min.", "r²SCAN+rVV10 single point, 10 runs: from 13 s (28 atoms, 24 k-points) to 69 s (84 atoms, 6 k-points, cell with vacuum) on 16 vCPUs (AMD EPYC), summing to 4.7 min.", "r²SCAN+rVV10 single point with band energies, 4 runs (cell with vacuum): from 26 s (42 atoms, 9 k-points, bands at 7 k-points) to 2.1 min (84 atoms, 6 k-points, bands at 10 k-points) on 16 vCPUs (AMD EPYC), summing to 4.4 min.", "r²SCAN+rVV10 single point with band energies (14 atoms, 18 k-points, bands at 1 k-point): 9 s on 4 vCPUs (AMD EPYC).", "HSE06 single point with band energies (14 atoms, 18 k-points, bands at 2 k-points): 29 s on 16 vCPUs (AMD EPYC).", "HSE06 single point, 4 runs (cell with vacuum): from 35 s (28 atoms, 2 k-points) to 2.0 min (56 atoms, 2 k-points) on 16 vCPUs (AMD EPYC), summing to 4.5 min.", "Together these used 8.8 vCPU-hours.", "These runs were for 4 cuts of its faces together."]}}